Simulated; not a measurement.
{"formula": "Ca2Au2Al", "space_group": "C2/m", "property": "Bader charges", "method": {"name": "r²SCAN, with Bader's analysis of the density", "program": "our DFT code", "known_error": "In our tests on over 100 crystals, our DFT code's and VASP's mean charges of an element differed by 0.01 e in the median, and by about 0.3 e at most, in perchlorates, where our DFT code's match a calculation with all the electrons."}, "notes": ["Sites are numbered by element in the order of the structure's list, and are given only where an element's atoms differ by 0.05 e or more.", "A Bader charge is not an oxidation state: in a salt it's usually smaller, and in an alloy it also counts how the atoms share the space.", "Our own script averages the atoms' charges, and gives any maximum of the density on a bond between two like atoms of a non-metal or metalloid to those atoms.", "Electrons between the atoms, as in an electride, count as an atom's unless the density has a maximum there.", "The values leave out spin–orbit coupling."], "values": {"mean_charges_e": {"Ca": 1.4, "Au": -2.06, "Al": 1.33}, "charges_of_unlike_sites_e": {"Au1": -2.22, "Au2": -1.91}, "mean_basin_volumes_Å3": {"Ca": 14.9, "Au": 37.6, "Al": 12.1}}, "structure": {"cell": {"a": 11.176, "b": 4.411, "c": 10.835, "beta": 118.81}, "sites": [["Ca", "4i", 0.0045, 0, 0.1707], ["Ca", "4i", 0.1876, 0, 0.6075], ["Au", "4i", 0.3515, 0, 0.9315], ["Au", "4i", 0.4886, 0, 0.6261], ["Al", "4i", 0.2808, 0, 0.133]], "relaxed_in": "r²SCAN", "starting_structure": "a calculated one from the Alexandria database"}, "ground_state": {"method": "r²SCAN", "program": "our DFT code", "energy_above_hull_meV_per_atom": 43, "magnetic_order": "none"}, "run_times": {"this_property": ["Our DFT code, r²SCAN single point with Bader charges (10 atoms, 450 k-points): 27 s on 16 vCPUs (Intel Xeon)."]}}